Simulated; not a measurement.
{"formula": "CsAmCl3", "space_group": "P4/mbm", "property": "magnetic ordering temperature, exchange couplings and magnons", "method": {"name": "r²SCAN+rVV10 fit to collinear orders' energies, with a classical Monte Carlo", "program": "The DFT code and UppASD 6.0.2", "known_error": "Our tests had too few crystals with such spins to give its error."}, "notes": ["The couplings are from the energies of collinear orders, with the relaxed crystal held. 13 runs were made, in cells of up to 20 atoms. The k-meshes have 27 to 54 points.", "The Curie–Weiss temperature is much rougher than an ordering temperature, and can have the wrong sign where couplings compete.", "With the same couplings, quantum spins S would have mean-field and Curie–Weiss temperatures (S + 1)/S times as large as these classical ones.", "The remaining notes are on the crystal's structure and ground state.", "Nearly all the compounds of Am from which the hull is built are copies of like elements' compounds, so a missing competing phase is likelier than usual.", "In our tests against measurement, r²SCAN bound trivalent americium too weakly, by about 0.8 eV for each Am atom, and tetravalent by 0.4. So it can make americium divalent where it really isn't.", "r²SCAN puts the filled 5f levels of americium too high and the empty ones too low, so the real gap may be much wider than r²SCAN's, as it was by 1.5 to 2 eV in our tests of three dioxides.", "The ground state's two gaps alone don't show whether spin–orbit coupling has inverted the bands.", "With spin–orbit coupling a gap in r²SCAN+rVV10 is usually too narrow, unless the bands are inverted, so it needn't be nearer the real one than the gap without.", "r²SCAN+rVV10 can choose the wrong magnetic order, or give one to a crystal that really has none."], "values": {"curie_temperature_K": null}, "structure": {"cell": {"a": 7.732, "c": 5.69}, "sites": [["Cs", "2c", 0, 0.5, 0.5], ["Am", "2a", 0, 0, 0], ["Cl", "2b", 0, 0, 0.5], ["Cl", "4g", 0.1873, 0.6873, 0]], "relaxed_in": "r²SCAN+rVV10", "starting_structure": "a calculated one, made by putting other elements into a structure from the Materials Project or the Crystallography Open Database, with its cell estimated from like compounds, by learned potentials and a fit to DFT's volumes"}, "ground_state": {"method": "r²SCAN+rVV10", "program": "dft", "energy_above_hull_meV_per_atom": 24, "magnetic_order": "ferromagnetic"}, "notes_on_the_results": {"notes": ["Because of the f moments of Am, none of the figures below is given as a value.", "They are fitted to E = −Σ J e·e over pairs of unit vectors, so a positive J favours parallel spins. There are 4 couplings, out to 7.9 Å, which take in those of longer bonds. Of the couplings, 1 is too small to tell from none, and taken as none. The fit misses the energies by 0.07 meV per spin, where those energies span 14 meV per spin. The spins are Am 7.0 μB, by the orders' net moments. Spin–orbit coupling is left out, and the functional describes the f moments of Am badly, so what follows may be far from the truth.", "The chief couplings in meV, each with the first atom's number of such neighbours: Am–Am +2.24 (4 at 5.47 Å), +2.25 (2 at 5.69 Å), +0.03 (8 at 7.89 Å).", "All of one atom's couplings add up to: Am +13.7 meV.", "In the model this order is stable against every small turn, so no spiral, canting or other order lies lower.", "In a classical Monte Carlo (UppASD) it orders at 38 K, against 53 K in mean field. The Curie–Weiss temperature is +53 K for these classical spins.", "Magnons, by UppASD's linear spin-wave theory without anisotropy: their band is 7.7 meV wide, and the stiffness D of ħω = Dq² is 20 meV Å². That is an exchange stiffness A of 0.34 pJ/m."]}, "run_times": {"this_property": ["r²SCAN+rVV10 single point, 2 runs (10 atoms, 54 k-points, spin-polarised): 71 to 82 s each on 4 vCPUs (Intel Xeon).", "r²SCAN+rVV10 single point, 11 runs (20 atoms, spin-polarised): from 12 s to 58 s (both of those: 36 k-points) on 16 vCPUs, summing to 6.3 min.", "UppASD, classical Heisenberg Monte Carlo temperature scan with the model's ground state and spin waves (2 spins and 14 couplings per cell, supercells of some thousands of spins): 21 s on 16 vCPUs (AMD EPYC).", "Together these used 1.9 vCPU-hours."]}}